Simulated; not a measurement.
{"formula": "C10H10F6N2PPd", "space_group": "P-1", "property": "Bader charges", "method": {"name": "r²SCAN+rVV10, with Bader's analysis of the density", "program": "our DFT code", "known_error": "In our tests on over 100 crystals, our DFT code's and VASP's mean charges of an element differed by 0.01 e in the median, and by about 0.3 e at most, in perchlorates, where our DFT code's match a calculation with all the electrons."}, "notes": ["Sites are numbered by element in the order of the structure's list, and are given only where an element's atoms differ by 0.05 e or more.", "A Bader charge is not an oxidation state: in a salt it's usually smaller, and in an alloy it also counts how the atoms share the space.", "Our own script averages the atoms' charges, and gives any maximum of the density on a bond between two like atoms of a non-metal or metalloid to those atoms."], "caution": "The crystal's structure or ground state is in some doubt; see the notes after the results.", "values": {"mean_charges_e": {"N": -1.35, "H": 0.16, "Pd": 0.47, "C": 0.16, "P": 4.0, "F": -0.83}, "charges_of_unlike_sites_e": {"H1": 0.13, "H2": 0.08, "H3": 0.14, "H4": 0.11, "H5": 0.52, "H6": 0.14, "H7": 0.1, "H8": 0.11, "H9": 0.14, "H10": 0.12, "C1": 1.01, "C2": -0.05, "C3": -0.01, "C4": 0.08, "C5": -0.08, "C6": -0.09, "C7": -0.02, "C8": 0.45, "C9": 0.4, "C10": -0.08}, "mean_basin_volumes_Å3": {"N": 16.2, "H": 5.6, "Pd": 18.1, "C": 9.5, "P": 2.1, "F": 14.6}}, "structure": {"cell": {"a": 7.653, "b": 8.9, "c": 9.695, "alpha": 104.08, "beta": 102.95, "gamma": 104.38}, "sites": [["N", "2i", 0.0353, 0.4008, 0.3255], ["N", "2i", 0.3995, 0.0259, 0.2637], ["H", "2i", 0.1205, 0.1385, 0.3573], ["H", "2i", 0.157, 0.8886, 0.5441], ["H", "2i", 0.2237, 0.6636, 0.2862], ["H", "2i", 0.1978, 0.3284, 0.6189], ["H", "2i", 0.2809, 0.9647, 0.1758], ["H", "2i", 0.3141, 0.5927, 0.9084], ["H", "2i", 0.3531, 0.8006, 0.9164], ["H", "2i", 0.4049, 0.667, 0.7745], ["H", "2i", 0.4073, 0.0864, 0.8094], ["H", "2i", 0.4718, 0.5613, 0.2135], ["Pd", "2i", 0.3233, 0.4613, 0.4289], ["C", "2i", 0.1181, 0.6338, 0.7483], ["C", "2i", 0.2656, 0.1965, 0.4287], ["C", "2i", 0.3028, 0.8957, 0.5863], ["C", "2i", 0.3089, 0.6754, 0.842], ["C", "2i", 0.3105, 0.3071, 0.5742], ["C", "2i", 0.3567, 0.6891, 0.3699], ["C", "2i", 0.4033, 0.8066, 0.5131], ["C", "2i", 0.4096, 0.141, 0.3896], ["C", "2i", 0.4287, 0.9976, 0.7226], ["C", "2i", 0.5007, 0.6346, 0.3278], ["P", "2i", 0.1327, 0.2509, 0.9493], ["F", "2i", 0.0394, 0.2807, 0.7946], ["F", "2i", 0.0763, 0.8057, 0.0293], ["F", "2i", 0.1017, 0.0641, 0.8564], ["F", "2i", 0.1614, 0.4371, 1.04], ["F", "2i", 0.2249, 0.2198, 0.1019], ["F", "2i", 0.3403, 0.3085, 0.9273]], "relaxed_in": "r²SCAN+rVV10", "starting_structure": "a measured one from the Crystallography Open Database"}, "ground_state": {"method": "r²SCAN+rVV10", "program": "our DFT code", "energy_above_hull_meV_per_atom": 195, "magnetic_order": "none"}, "notes_on_the_results": {"notes": ["The remaining notes are on the crystal's structure and ground state.", "The crystal's relaxation moved far from the starting structure.", "Its volume ends 6% smaller than in the measured structure from which it began. The calculation leaves out thermal and zero-point expansion.", "In our tests on crystals of molecules, so narrow a gap in r²SCAN+rVV10 was typically 25 to 40% narrower than HSE06's."]}, "run_times": {"this_property": ["Our DFT code, r²SCAN+rVV10 single point with Bader charges (60 atoms, 80 k-points): 96 s on 16 vCPUs (Intel Xeon)."]}}